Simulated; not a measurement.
{"formula": "ZnSi64", "space_group": "P-43m", "property": "electric field gradients and quadrupole couplings", "method": {"name": "r²SCAN", "program": "dft", "known_error": "In our tests on 74 crystals, 83 quadrupole couplings of various elements lay typically 10% from the measured ones, and within 25% four times in five, though small ones can be far off."}, "notes": ["The gradients are for atoms at rest. Vzz is the tensor's principal value of largest size. A site's number counts its element's sites in the structure's order."], "caution": "The crystal's structure or ground state is in some doubt; see the notes after the results.", "structure": {"cell": {"a": 10.915}, "sites": [["Zn", "1a", 0, 0, 0], ["Si", "4e", 0.1297, 0.1297, 0.1297], ["Si", "4e", 0.2545, 0.2545, 0.2545], ["Si", "4e", 0.625, 0.625, 0.625], ["Si", "4e", 0.75, 0.75, 0.75], ["Si", "6f", 0.2529, 0, 0], ["Si", "6g", 0.2501, 0.5, 0.5], ["Si", "12h", 0.2503, 0.5, 0], ["Si", "12i", 0.1255, 0.1255, 0.624], ["Si", "12i", 0.3762, 0.3762, 0.1247]], "relaxed_in": "r²SCAN", "starting_structure": "a calculated one from the Open Quantum Materials Database"}, "values": {"sites": {"Zn": {"Vzz_1e21_V_per_m2": 0.0}, "Si1": {"Vzz_1e21_V_per_m2": -1.39, "asymmetry": 0.0, "Vzz_axis": "along ⟨111⟩ (along its bonds to Si and Zn)"}, "Si2": {"Vzz_1e21_V_per_m2": 0.87, "asymmetry": 0.0, "Vzz_axis": "along ⟨111⟩ (towards a neighbouring Si)"}, "Si3": {"Vzz_1e21_V_per_m2": -0.011, "asymmetry": 0.0, "Vzz_axis": "along ⟨111⟩ (towards a neighbouring Si)"}, "Si4": {"Vzz_1e21_V_per_m2": -0.062, "asymmetry": 0.0, "Vzz_axis": "along ⟨111⟩ (towards a neighbouring Si)"}, "Si5": {"Vzz_1e21_V_per_m2": -1.31, "asymmetry": 0.47, "Vzz_axis": "along ⟨110⟩"}, "Si6": {"Vzz_1e21_V_per_m2": 0.07, "asymmetry": 0.62, "Vzz_axis": "along ⟨110⟩"}, "Si7": {"Vzz_1e21_V_per_m2": -0.069, "asymmetry": 0.25, "Vzz_axis": "along ⟨100⟩"}, "Si8": {"Vzz_1e21_V_per_m2": 0.38, "asymmetry": 0.2, "Vzz_axis": "at 21° to its shortest bond (to Si)"}, "Si9": {"Vzz_1e21_V_per_m2": -0.2, "asymmetry": 0.1, "Vzz_axis": "at 24° to its shortest bond (to Si)"}}}, "ground_state": {"method": "r²SCAN", "program": "dft", "energy_above_hull_meV_per_atom": 39, "magnetic_order": "none"}, "notes_on_the_results": {"notes": ["By Löwdin's projections, Si1's p orbital along the axis of Vzz holds 1.04 electrons, and the two across it 0.92 each on average; Si2's p orbital along the axis of Vzz holds 0.92 electrons, and the two across it 0.94 each on average; Si5's p orbital along the axis of Vzz holds 0.95 electrons, and the two across it 0.93 each on average. These counts move charge from anions to cations, so they compare only between sites with like neighbours, and to about 0.03 electron. In our tests an imbalance of under 0.2 electron followed the gradient poorly.", "The remaining notes are on the crystal's structure and ground state.", "In r²SCAN, a gap as narrow as this crystal's is often half the real one, or less."]}, "run_times": {"this_property": ["r²SCAN single point with electric field gradients, 2 runs (65 atoms): 18 s (54 k-points) and 28 s (5×5×5 k-mesh) on 16 vCPUs (AMD EPYC).", "r²SCAN single point (65 atoms, 256 k-points): 76 s on 16 vCPUs (AMD EPYC).", "Together these used 33 vCPU-minutes."]}}